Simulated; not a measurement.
{"formula": "Ag2InGaSe4", "space_group": "I-4", "property": "Seebeck coefficient against doping and temperature", "of": {"carriers": "holes"}, "method": {"name": "Boltzmann equation at a constant relaxation time, on HSE06's bands with spin–orbit coupling, as our own script fitted them to its levels and r²SCAN's", "program": "The DFT code and BoltzTraP2 26.3.1", "known_error": "In our tests on 16 doped crystals with gaps under 1 eV in r²SCAN, it missed 66 measured coefficients by 20 μV/K in the median, and nine in ten by under 70."}, "notes": ["BoltzTraP2 interpolated the bands from 227 k-points that symmetry leaves distinct, and misses further points near the edges by about 2 meV.", "Each mass is that of one parabolic band with as many holes and the same conductivity or Seebeck coefficient.", "The values without an axis are for grains of all orientations side by side.", "While one sign of carrier conducts, the coefficient depends on how the relaxation time changes with energy, and not on its length. The second set of values has scattering in proportion to the density of states, which in doped crystals missed measurements by more, nearly always falling short, and sometimes had the wrong sign.", "Doping only moves the Fermi level in the static crystal's bands, which is crude at 10²¹ per cm³. Phonon drag and polarons are left out, and whether the crystal can be so doped or so heated isn't calculated.", "The remaining notes are on the crystal's structure and ground state.", "r²SCAN+rVV10 puts Cu's and Ag's filled d levels too high, so such a compound's gap is typically 0.6 to 1.1 eV too narrow, and can close."], "caution": "Some of these results are doubtful; see the notes after them.", "values": {"net_doping_per_cm3": [1e+18, 1e+19, 1e+20, 1e+21], "seebeck_coefficient_microvolt_per_K": {"300 K": [448, 262, 125, 50], "600 K": [595, 399, 223, 97], "900 K": [674, 481, 291, 136]}, "seebeck_coefficient_with_scattering_by_density_of_states_microvolt_per_K": {"300 K": [346, 164, 46, 7], "600 K": [476, 282, 115, 22], "900 K": [471, 360, 177, 46]}, "seebeck_coefficient_by_axis_microvolt_per_K": {"a": {"300 K": [476, 286, 134, 48], "600 K": [606, 410, 228, 95], "900 K": [678, 484, 293, 134]}, "c": {"300 K": [417, 232, 110, 55], "600 K": [575, 381, 215, 101], "900 K": [667, 474, 288, 138]}}, "conductivity_over_relaxation_time_1e18_per_ohm_m_s": {"300 K": [0.047, 0.45, 3.7, 27], "600 K": [0.036, 0.35, 3.3, 25], "900 K": [0.029, 0.29, 2.8, 22]}, "conductivity_over_relaxation_time_by_axis_1e18_per_ohm_m_s": {"a": {"300 K": [0.038, 0.37, 3.6, 27], "600 K": [0.033, 0.33, 3.2, 24], "900 K": [0.028, 0.28, 2.7, 22]}, "c": {"300 K": [0.067, 0.6, 3.9, 28], "600 K": [0.041, 0.4, 3.4, 26], "900 K": [0.031, 0.31, 2.9, 23]}}, "undoped_seebeck_coefficient_microvolt_per_K": {"600 K": -710, "900 K": -486}, "undoped_seebeck_coefficient_with_scattering_by_density_of_states_microvolt_per_K": {"600 K": -964, "900 K": -637}, "undoped_seebeck_coefficient_by_axis_microvolt_per_K": {"a": {"600 K": -724, "900 K": -489}, "c": {"600 K": -684, "900 K": -479}}, "undoped_conductivity_over_relaxation_time_1e18_per_ohm_m_s": {"600 K": 4.8e-05, "900 K": 0.0041}, "undoped_conductivity_over_relaxation_time_by_axis_1e18_per_ohm_m_s": {"a": {"600 K": 4.7e-05, "900 K": 0.004}, "c": {"600 K": 5e-05, "900 K": 0.0042}}, "undoped_carriers_of_each_sign_per_cm3": {"600 K": 190000000000000.0, "900 K": 1.8e+16}, "fermi_level_below_the_valence_band_top_eV": {"300 K": [-0.06, 0.0, 0.09, 0.27], "600 K": [-0.21, -0.09, 0.05, 0.25], "900 K": [-0.39, -0.21, -0.02, 0.21]}, "conductivity_mass_in_electron_masses": {"300 K": [0.6, 0.62, 0.76, 1.0], "600 K": [0.79, 0.8, 0.86, 1.1], "900 K": [0.97, 0.98, 1.0, 1.3]}, "seebeck_mass_in_electron_masses": {"300 K": [0.7, 0.75, 1.0, 1.7], "600 K": [1.1, 1.1, 1.3, 1.7], "900 K": [1.4, 1.4, 1.5, 1.8]}, "highest_power_factor_over_relaxation_time_1e10_W_per_m_K2_s": {"300 K": 7.6, "600 K": 24, "900 K": 41}, "doping_at_that_power_factor_per_cm3": {"300 K": 5e+20, "600 K": 7e+20, "900 K": 9e+20}, "seebeck_coefficient_at_that_power_factor_microvolt_per_K": {"300 K": 73, "600 K": 113, "900 K": 142}, "with_a_coefficient_of_at_least_100_microvolt_per_K": {"highest_power_factor_over_relaxation_time_1e10_W_per_m_K2_s": {"300 K": 6.7}, "doping_at_that_power_factor_per_cm3": {"300 K": 2e+20}, "seebeck_coefficient_at_that_power_factor_microvolt_per_K": {"300 K": 101}}, "gap_of_these_bands_eV": 1.15}, "structure": {"cell": {"a": 6.048, "c": 11.377}, "sites": [["Ag", "2a", 0, 0, 0], ["Ag", "2c", 0, 0.5, 0.25], ["In", "2b", 0, 0, 0.5], ["Ga", "2d", 0, 0.5, 0.75], ["Se", "8g", 0.2316, 0.2643, 0.6312]], "relaxed_in": "r²SCAN+rVV10", "starting_structure": "a calculated one from the Materials Project"}, "ground_state": {"method": "r²SCAN+rVV10", "program": "dft", "energy_above_hull_meV_per_atom": 1, "magnetic_order": "none"}, "notes_on_the_results": {"notes": ["The bands are r²SCAN's, corrected by a fit to HSE06's own levels at 35 k-points. Near the edges the fit misses a point that is left out of it by about 3 meV, on average.", "The bands have a gap of 1.15 eV, against a gap of 0.60 eV in r²SCAN with spin–orbit coupling.", "Within 0.3 eV of their top, the valence bands have maxima at Γ (one valley) and at Γ (one valley, 0.15 eV lower).", "The undoped values hang on the gap, and the coefficient above all on the assumption that electrons and holes have the same relaxation time. At 600 and 900 K they hold only for a perfect crystal, since a real one's defects can outnumber so few carriers. At 600 K the coefficient can be tens of μV/K off, since the sums count no state over 18 kT from the Fermi level. At 300 K the gap is too wide for the sums to give them.", "The highest power factor is sought among the dopings of 10¹⁷ to 10²¹ per cm³ that give the coefficient the carriers' own sign, and leave the Fermi level within 0.5 eV of the gap. At 300 K its coefficient is under 100 μV/K in size, so the carriers' own conduction of heat would leave a poor thermoelectric."]}, "run_times": {"this_property": ["r²SCAN single point, 2 runs (8 atoms): 7 s (4×4×4 k-mesh) and 19 s (200 k-points) on 4 vCPUs (AMD EPYC).", "r²SCAN single point with band energies, 2 runs (8 atoms, 5×5×5 k-mesh): 12 s (bands at 3 k-points) and 23 s (bands at 97 k-points) on 4 vCPUs (AMD EPYC).", "r²SCAN+SOC single point with band energies, 7 runs (8 atoms, 5×5×5 k-mesh): from 14 s (bands at 4 k-points) to 58 s (bands at 105 k-points) on 16 vCPUs (AMD EPYC), summing to 3.2 min.", "Gaussian-process model of a hybrid's correction to the bands, 3 runs: 1 to 2 s each on 4 vCPUs (AMD EPYC), summing to 4 s.", "HSE06+SOC single point with band energies, 2 runs (8 atoms, 16 k-points, light settings): 3.3 min (bands at 12 k-points) and 3.9 min (bands at 18 k-points) on 16 vCPUs (AMD EPYC).", "BoltzTraP2, band interpolation and Boltzmann transport (8 atoms, 10 bands, 227 irreducible k-points): 8 s on 4 vCPUs (AMD EPYC).", "BoltzTraP2, band interpolation and search for valleys (8 atoms, 10 bands, 227 irreducible k-points): 8 s on 4 vCPUs (AMD EPYC).", "Together these used 2.9 vCPU-hours."]}}